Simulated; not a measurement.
{"formula": "Mg3Rh2PdIn3", "space_group": "P-62m", "property": "optical response and colour of a metal", "method": {"name": "r²SCAN", "program": "dft", "known_error": "In our tests on 21 metals, its reflectance near 633 nm missed the measured one by 4 percentage points in the median, but by 19 to 28 in copper, TiN and AuAl₂, and in an earlier test by 38 in VN."}, "notes": ["The spectrum is that of independent particles, without local fields or spin–orbit coupling. The free electrons' damping isn't calculated, but taken as 0.1 eV. The transitions between bands are smeared by 0.1 eV, and their lifetimes, which would smooth peaks and dips, are left out.", "A reflectance is a flat surface's at normal incidence, and the colour is that of its mirror reflection in daylight. They and ε are means over polarisations. The film is free-standing and has that mean ε, and the sunlight is AM1.5G. The sphere is far smaller than the wavelength, and a value for a range is a mean over photon energy. The dip is the lowest clear local minimum from 390 to 750 nm, and its place is only rough.", "The lowest plasmon is taken as the first energy at which ε₁ rises through zero with an ε₂ under 2, or under 5 if that zero is sharp. The strongest peak of energy loss can lie far higher. Over 8 eV ε₁ often grazes zero, so the plasmon can be many eV wide, and another zero could have counted. Its energy hasn't been tested against measurement."], "values": {"unscreened_plasma_energy_of_free_electrons_eV": 4.84, "least_unscreened_plasma_energy_over_polarisations_eV": 4.0, "polarisation_of_plasmon_and_onset": "across c", "lowest_plasmon_eV": 12.34, "interband_onset_eV": null, "reflectance_percent": {"450 nm": 43, "550 nm": 50, "633 nm": 54, "650 nm": 55}, "permittivity_at_633_nm": {"ε1": -2.7, "ε2": 14}, "dip_in_reflectance": {"wavelength_nm": 470, "reflectance_percent": 42}, "interband_ε2": {"0.5 eV": 80, "0.75 eV": 51, "1 eV": 31, "1.25 eV": 20, "1.5 eV": 16, "2 eV": 14, "3 eV": 14, "5 eV": 6.7}, "plasmonic_quality_−ε1/ε2_at_633_nm": 0.2, "colour_CIELAB": {"L*": 76, "a*": 4, "b*": 7, "C*": 8}, "sunlight_absorbed_by_an_opaque_piece_percent": 38, "daylight_through_a_10_nm_film_percent": 35, "width_of_hyperbolic_range_eV": 0.0, "absorption_of_a_small_sphere_in_water_um2_per_um3": {"400 to 700 nm": 20, "700 to 1350 nm": 5.4}, "mean_interband_ε2_from_800_to_2500_nm": 35}, "structure": {"cell": {"a": 7.597, "c": 3.183}, "sites": [["Mg", "3f", 0.2798, 0, 0], ["Rh", "2c", "1/3", "2/3", 0], ["Pd", "1b", 0, 0, 0.5], ["In", "3g", 0.6162, 0, 0.5]], "relaxed_in": "r²SCAN", "starting_structure": "a calculated one from the Alexandria database"}, "ground_state": {"method": "r²SCAN", "program": "dft", "energy_above_hull_meV_per_atom": 65, "magnetic_order": "none"}, "notes_on_the_results": {"notes": ["The free electrons' plasma energy is 4.84 eV (5.2 across c and 4.0 along c). The plasmon is given for light polarised across c, where the crystal conducts best. That polarisation's ε₁ first rises through zero at 2.46 eV, but with an ε₂ of 9.3 that is too damped to count as a plasmon. The lowest zero that is sharp, or has little loss, is the plasmon at 12.34 eV.", "Up to 8 eV, the mean ε₂ of the transitions between bands has a local peak of 14 at 3.1 eV. For light polarised across c, the ε₂ of the transitions between bands is already over 1 at 0.3 eV, the lowest energy that is looked at, so no onset is given. A clear window, in which it stays under 1 just above the plasmon, is looked for only where the plasmon lies under 5 eV.", "At 633 nm, by axis, ε is −4.9 + 11i across c and 1.6 + 19i along c. Depending on the polarisation, it reflects 55% across c and 52% along c, a contrast of 3 points.", "Between 0.5 and 5 eV, a small sphere of it in water absorbs with its most prominent peak at 2.36 eV, where its cross-section for each volume is 24 μm² per μm³ and ε is −1.5 + 8.9i for the polarisation that absorbs most. By 5 eV that cross-section has risen further, to 79. The sphere's plasmon needs ε₁ near −3.5 and a small ε₂.", "From 3.32 eV to 3.87 eV, ε₁ is negative for one polarisation and positive for another, and that is the widest of several such stretches. But to count as hyperbolic it has to be larger in size than ε₂ in both, and no such range is 0.05 eV wide. Within that stretch it comes nearest at 3.72 eV, where ε is −3.8 + 10i across c and 2.8 + 12i along c."]}, "run_times": {"this_property": ["r²SCAN single point with independent-particle optics (9 atoms, 504 k-points, 126 bands, k·p interpolation between the k-points): 1.8 min on 4 vCPUs (AMD EPYC)."]}}